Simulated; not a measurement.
{"material": "amorphous Ge₁₀Se₆₂Te₂₈", "family": "selector and phase-change alloys", "design": {"base": "Se", "second": "Ge", "second_percent": 10, "third": "Te", "third_percent": 28, "fourth": null, "fourth_percent": 0}, "nominal_atomic_percent": {"Ge": 10.0, "Se": 62.0, "Te": 28.0}, "method": "A learned potential (a NEP) cooled 6 melts of about 100 atoms (starting temperature 1200 K) at 0.7 K/ps, under 0.3 GPa, and another, PET-MAD, annealed them. r²SCAN+rVV10 then relaxed each glass's atoms and volume at 0 K. The melts were cooled under a load, which was chosen to bring six trial glasses near their measured densities. So fast a quench leaves more disorder than a real glass has, and the composition may really crystallise or unmix. The cells were relaxed in r²SCAN+rVV10 at one k-point, without spin, first by VASP and then more tightly by our DFT code, which moved a cell's atoms by up to 1.94 Å. The density, the neighbours, the spectrum and HSE06's levels are our DFT code's, of the cells as it left them. The moduli, the formation energy and any dielectric constant are VASP's, of the cells as VASP had left them. A cell counts as relaxed if no force is over 0.15 eV/Å. A learned potential proposes how the ions follow a strain or a field, and directions in which it slides are pinned. That can leave one cell's modulus a fifth too high. The moduli are Voigt's averages, an upper bound. Neighbours are counted within 0.4 Å of the sum of their covalent radii but not across four-membered rings, and their means are over the atoms. The mean bond length averages each kind of bond's median. The formation energy is from the elements' crystals and molecules, whose runs had their own cutoff and k-meshes, with no correction. The electrons' responses are plain r²SCAN's. The spectrum is our DFT code's, of independent electrons on a 2×2×2 mesh, with the empty bands raised by HSE06's shift. Tauc's line is fitted where α is 100,000 to 400,000 per cm. The index is at 1550 nm, from that spectrum alone. The index leaves out the defects' absorption, below the Tauc gap or under 0.25 eV in r²SCAN. From that cut up to the foot of the range of Tauc's fit, or to 0.2 eV above the cut if that is higher, ε₂ is capped by a curve of Tauc's form, (1 − cut/E)², which is scaled to meet the spectrum there, so that ε₂ falls to zero with no step. That shape is a choice. The index's standard error holds the cut and the cap still. A nearly gapless cell's index can be a fifth from the others'. The gap between a cell's HSE06 levels is left out where its gap at Γ in r²SCAN+rVV10 is under 0.25 eV, as such a cell may have a lower state with spin. In plain r²SCAN the mean gap of the cells whose HSE06 gaps are given is 0.65 eV at Γ, but 0.56 eV on the spectrum's mesh, so a gap at Γ can overstate a cell's band gap.", "check_against_measurements": {"summary": "Against measurements on chalcogenide films and glasses, this method's mean error, and its root-mean-square error in a change, were: density 3% low and 4% (32 cases, and 1 with no value); Young's modulus 14% low and 20% (32 cases); index 7% high and 11% (18 cases); dielectric constant κ 4% high and 24% (8 cases, and 2 with no value); Tauc gap 22% low and 29% (27 cases). Over amorphous materials of all sorts, they were 1% high and 2% for 50 bond lengths, and 1% high and 13% for 53 coordination numbers. Between like materials the Tauc gap did no better than predicting no change. There were too few cases to judge dielectric constant κ. No formation energy or thermal conductivity was compared. The check didn't have the cap on the spectrum, or our DFT code's relaxation, spectra and levels, so the errors with those are untested.", "properties": {"density": {"bar": "met", "least_change_taken_as_resolved": "10%"}, "Young's modulus": {"bar": "missed, with an error in a change of 20%, against a bar of 13% and 44% for predicting no change", "least_change_taken_as_resolved": "22%"}, "refractive index": {"bar": "missed, with an error in a change of 11%, against a bar of 3.5% and 22% for predicting no change", "least_change_taken_as_resolved": "13%"}, "mean bond length": {"bar": "missed, with an error in a change of 2.7% among films, against a bar of 2% and 22% for predicting no change", "least_change_taken_as_resolved": "4%"}, "mean coordination number": {"bar": "missed, with an error in a change of 13% (15% among films), against a bar of 10% and 69% for predicting no change", "least_change_taken_as_resolved": "17%"}}, "failed": {"Tauc gap, between like materials": "an error in a change of 29%, against a bar of 9% and 24% for predicting no change"}}, "density_g_per_cm3": {"mean": 4.713, "standard_error": 0.02, "cells": 6}, "youngs_modulus_gpa": null, "refractive_index": {"mean": 3.126, "standard_error": 0.04, "cells": 6}, "tauc_gap_ev": {"mean": 1.052, "standard_error": 0.036, "cells": 6}, "mean_coordination": {"mean": 2.29, "standard_error": 0.018, "cells": 6}, "mean_bond_length_angstrom": {"mean": 2.492, "standard_error": 0.004, "cells": 6}, "formation_energy_ev_per_atom": {"mean": 0.008, "standard_error": 0.002, "cells": 6}, "reuss_lower_bound_on_youngs_modulus_gpa": null, "neighbours": {"Ge": {"Se": {"number": 3.9, "median_distance_angstrom": 2.384}, "Te": {"number": 0.1, "median_distance_angstrom": 2.613}}, "Se": {"Ge": {"number": 0.629, "median_distance_angstrom": 2.384}, "Se": {"number": 0.64, "median_distance_angstrom": 2.358}, "Te": {"number": 0.745, "median_distance_angstrom": 2.583}}, "Te": {"Ge": {"number": 0.036, "median_distance_angstrom": 2.613}, "Se": {"number": 1.649, "median_distance_angstrom": 2.583}, "Te": {"number": 0.607, "median_distance_angstrom": 2.792}}}, "spectrum": {"note": "Near and below the gap it includes the defect states that so fast a quench leaves. There one cell's transition can dominate, and so coarse a mesh can exaggerate it. Points that those lowest transitions dominate are left out.", "photon_energy_ev": [0.1, 1.1, 1.6, 2.1, 2.6, 3.1, 3.6, 4.1], "epsilon_2": [0.0, 1.141, 3.268, 6.995, 9.217, 10.181, 9.956, 8.408]}, "each_cells_hse06_gap_between_levels_at_gamma_ev": [null, 0.931, 0.602, 1.204, 0.983, 1.336], "hse06_shift_of_the_spectrum_ev": 0.422, "each_cells_refractive_index": [3.025, 3.082, 3.21, 3.026, 3.264, 3.14], "notes_on_the_results": {"why_null": "Values of youngs_modulus_gpa and reuss_lower_bound_on_youngs_modulus_gpa that aren't known to be sound are left out.", "remarks": ["Cell 1 gave no response to a field. As VASP had left it, its gap in r²SCAN is under 0.25 eV, which is too narrow for a finite field.", "Cell 1 gave no elastic constants. They came out unstable, which this method's noise can cause.", "Cell 3 gave no response to a field. As VASP had left it, its gap in r²SCAN is under 0.25 eV, which is too narrow for a finite field.", "Cell 3 gave no elastic constants. The learned potential, which proposes the ions' moves, kept sliding into other minima.", "Cell 4 gave no response to a field. As VASP had left it, its gap in r²SCAN is under 0.25 eV, which is too narrow for a finite field.", "HSE06's highest filled and lowest empty levels at Γ may be a defect's.", "HSE06's shift is how much further apart it puts the six levels on each side of the gap, on average, than r²SCAN does.", "Tauc's line is fitted to the cells' mean r²SCAN spectrum of independent electrons, raised by HSE06's shift, where α is 100,000 to 400,000 cm⁻¹.", "The cells that have a spectrum have a mean density of 4.713 g/cm³.", "The index depends on the place and the shape of its cut. With a linear ramp from 0.2 eV below the cut to 0.2 eV above it, in place of the cap, it would be 3.173."]}, "run_times": ["melt and quench on a learned NEP in LAMMPS, and an anneal on PET-MAD-S 1.6, 6 runs (100 atoms): 1,159 to 1,226 s each on 4 vCPUs (AMD EPYC).", "r²SCAN+rVV10 relaxation in our DFT code, 6 runs (100 atoms): 112 to 562 s each on 8 vCPUs (AMD EPYC, Intel Xeon).", "r²SCAN optical spectrum and HSE06 levels in our DFT code, 6 runs (100 atoms): 129 to 204 s each on 16 vCPUs (AMD EPYC, Intel Xeon)."]}